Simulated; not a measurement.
{"formula": "FeTiTaO6", "space_group": "P4_2nm", "property": "electronic permittivity and Born charges", "method": {"name": "HSE06 perturbation theory, with the ions held, on the structure from r²SCAN+U (U = 2.5 eV on Fe and 1.4 eV on Ti), in its magnetic order and averaged over that order's domains", "program": "dft", "known_error": "In our tests of HSE06 on 15 magnetic insulators, beside four in which it gave no value or didn't finish, the electronic permittivity was typically 6% from the measured one, and no crystal's mean error was much over 10%, except in two compounds of Eu, whose values were 20 and 51% too high."}, "notes": ["The indices and the reflectance, at normal incidence, hold well below the gap and above the vibrations, and the polarisability is by Clausius and Mossotti's relation. A single permittivity is a mean over directions, and the single index and the reflectance follow from the mean electronic permittivity. The principal indices are listed lowest first, and the birefringence is their spread.", "Tensors have x along a and y in the plane of a and b, and a Born tensor is that of the atom at its site's listed position, with a row for each direction of the field. An element's sites are numbered in the structure's order.", "The structure's stability wasn't tested in HSE06.", "The values leave out spin–orbit coupling.", "The remaining notes are on the crystal's structure and ground state.", "In our tests on oxides, the gap in r²SCAN with a U missed measured ones by 0.5 eV on average, and was about as often too wide as too narrow.", "r²SCAN+U can choose the wrong magnetic order, or give one to a crystal that really has none."], "structure": {"cell": {"a": 4.654, "c": 9.057}, "sites": [["Fe", "2a", 0, 0, 0], ["Ti", "2a", 0, 0, 0.3319], ["Ta", "2a", 0, 0, 0.6661], ["O", "4c", 0.1928, 0.1928, 0.4977], ["O", "4c", 0.1971, 0.1971, 0.1698], ["O", "4c", 0.2004, 0.2004, 0.8282]], "relaxed_in": "r²SCAN+U (U = 2.5 eV on Fe and 1.4 eV on Ti)", "starting_structure": "a calculated one from the Materials Project"}, "values": {"electronic_permittivity": 5.55, "refractive_index": 2.36, "principal_refractive_indices": [2.307, 2.307, 2.449], "birefringence": 0.142, "reflectance_below_the_gap": 0.163, "electronic_polarisability_Å3_per_formula_unit": 14.1, "electronic_permittivity_tensor": [[5.32, 0, 0], [0, 5.32, 0], [0, 0, 6.0]], "born_charges_e": [{"site": "Fe", "mean": 4.27, "tensor": [[4.05, -0.6, 0], [-0.6, 4.05, 0], [0, 0, 4.72]]}, {"site": "Ti", "mean": 6.25, "tensor": [[5.94, -0.87, 0], [-0.87, 5.94, 0], [0, 0, 6.87]]}, {"site": "Ta", "mean": 7.44, "tensor": [[7.08, -0.94, 0], [-0.94, 7.08, 0], [0, 0, 8.16]]}, {"site": "O1", "mean": -2.92, "tensor": [[-2.49, -1.19, 0.09], [-1.19, -2.49, 0.09], [0.06, 0.06, -3.78]]}, {"site": "O2", "mean": -3.04, "tensor": [[-3.07, -1.74, 0.36], [-1.74, -3.07, 0.36], [0.33, 0.33, -2.97]]}, {"site": "O3", "mean": -3.03, "tensor": [[-2.97, -1.65, -0.5], [-1.65, -2.97, -0.5], [-0.43, -0.43, -3.13]]}]}, "ground_state": {"method": "r²SCAN+U", "program": "dft", "energy_above_hull_meV_per_atom": 14, "magnetic_order": "antiferromagnetic"}, "run_times": {"this_property": ["HSE06 single point (36 atoms, 12 k-points, spin-polarised): 52 s on 16 vCPUs (AMD EPYC).", "HSE06 DFPT permittivity and Born charges with their ground state (36 atoms, 12 k-points, further k-points of its own for the field's response, spin-polarised): 9.7 min on 32 vCPUs (Intel Xeon).", "Together these used 5.4 vCPU-hours."]}}